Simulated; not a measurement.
{"property": "adsorption energy", "adsorbate": "ClF3", "adsorbate_name": "chlorine trifluoride", "adsorbate_formula": "ClF3", "surface": "TiN(111), with a full layer of O in the places of the next N, and H on one O in three", "series": ["Adsorption of fluorinating gases on TiN(111), with a full layer of O in the places of the next N, and H on one O in three, changing the gas", "Adsorption of the compounds MF3 on TiN(111), with a full layer of O in the places of the next N, and H on one O in three, changing the central atom M", "Adsorption of ClF3 on the metals, nitrides and oxides that meet in selective deposition, changing the surface", "Adsorption of ClF3 on TiN(111), changing how the surface is ended"], "definition": "The energy of the slab with one adsorbate, less those of the relaxed clean slab and the free adsorbate, so that a negative one means binding. It has no zero-point, thermal or spin–orbit term.", "method": "Plane-wave PAW DFT, with a dipole correction and Gaussian smearing of 0.2 eV, extrapolated to none. r²SCAN+rVV10 relaxed the slabs at a cutoff of 570 eV with a shifted 2×2 mesh, and their energies are single points with a shifted 3×3 mesh. rev-vdW-DF2 and vdW-DF2 each relaxed the lowest structure and its references again, with no search of its own (so a looser form may be lower in it) and with the slab scaled to its own lattice, at 510 eV (570 for vdW-DF2). The free adsorbate is in a box, at Γ with 0.01 eV of smearing. The DFT code's cutoffs are the middle of a smooth edge, and its single points have its search for lower electronic states. The slab's runs have no spin.", "slab": "The slab was cut from the bulk crystal, with 7 atomic layers, of which 4 are Ti. The lowest 3 are held at the bulk's places. A held layer of O covers its back. Its cell has 48 Ti, 36 N, 24 O and 4 H, and one adsorbate on one side, which is 1.08 per nm².", "search": "The learned potential PET-MAD with D3 and another learned potential proposed poses from 208 starts and 48 further moves. DFT took a few steps in 7 trials, and went on to relax 5. The search was for the whole molecule, and didn't look for its reactions, whose products may lie much lower. Starts were put in contact, so a barrier may lie between the gas and a structure here.", "known_errors": "This sort of face wasn't checked against measurements. On others r²SCAN+rVV10 mostly bound small adsorbates too strongly, with mean errors of 23% for atoms, radicals and CO on bare metals, 31% for other molecules there and 41% on bare conducting compounds. Against the RPA on its own structures, on Cu, Ru, Mo and TiN, r²SCAN+rVV10 bound molecules more strongly by 0.42 eV on average (44%, in 38 cases), and atoms and radicals by 0.45 eV (12%, in 17). rev-vdW-DF2 did so by 21% and 13%. In 70 random cases, two searches that were at least as thorough as this one differed by over 0.05 eV in five (by up to 1.2 eV, or about 50%), and in a sixth only one of them found a minimum with the molecule whole. So a lower structure is missed in a few per cent or more. In 25 cases, 1.3 to 2 times the area moved the energy by 0.02 eV on average (1%), and 0.19 at most. On ten metallic faces two more held layers moved CO's and O's energies by 0.06 eV on average (2%), and by 0.13 at most.", "notes": ["The full, ordered layer is an idealised ending."], "outcome": "No start stayed whole when DFT relaxed it, even one that began with no bond to the surface, so there is no value for the whole adsorbate. The rest is for the lowest product of those starts or of the same at other sites, which needn't be the lowest that there is.", "energy_of_that_product_eV": {"r²SCAN+rVV10": -10.52, "rev-vdW-DF2": -9.45, "vdW-DF2": -11.03}, "agreement": "The 3 functionals agree on the sign. They span 1.58 eV, or 15% of r²SCAN+rVV10's value.", "in_r²SCAN+rVV10": {"geometry": {"about": "A bond here is a distance within 0.4 Å of the sum of two covalent radii, or 0.3 Å with H.", "binding": "It is split into Cl (bonded to the surface's Ti), 2 × F (bonded to the surface's Ti) and HF (with H from the slab, with no bond to the surface). Within the adsorbate 3 Cl–F bonds opened. Within the slab 3 Ti–N and 1 O–H bonds opened.", "bonds_to_the_surface": {"adsorbate F (which had bonds to 1 Cl) to surface Ti (which had 3 N and 3 O among its neighbours)": {"ang": [1.78, 1.79], "bond_index_ICOBI": [0.89, 0.84]}, "adsorbate Cl (which had bonds to 3 F) to surface Ti (which had 3 N and 3 O among its neighbours)": {"ang": [2.24], "bond_index_ICOBI": [0.97]}, "adsorbate F (which had bonds to 1 Cl) to surface H (which had bonds to 1 O)": {"ang": [0.93], "bond_index_ICOBI": [0.67]}}, "hydrogen_bonds_ang": [{"surface O–H···F": 1.8}, {"adsorbate F–H···O": 1.81}], "height_of_its_lowest_F_over_the_outermost_O_ang": 2.15, "largest_move_in_the_slab_but_for_H_ang": {"Ti": 2.38}, "shortest_distance_to_its_periodic_images_ang": 5.03}, "rVV10's_term_within_the_whole_eV": -0.11, "bader_charges_e": {"net_on_the_adsorbate's_atoms": -2.54, "at_its_closest_bonds_before_and_after": {"adsorbate Cl (which had bonds to 3 F)": [1.31, -0.54], "surface Ti (which had 3 N and 3 O among its neighbours)": [1.99, 2.36], "adsorbate F (which had bonds to 1 Cl)": [-0.47, -0.62], "surface H (which had bonds to 1 O)": [0.61, 0.72]}}, "dipole_of_the_free_adsorbate_debye": 0.57, "work_function_clean_and_covered_eV": [3.53, 5.97], "d_band_centre_of_the_clean_site_from_the_fermi_level_eV": {"Ti": 0.76}, "other_relaxed_structures": [{"binding": "It is split into ClF (with no bond to the surface) and 2 × HF (with H from the slab, with no bond to the surface). Within the adsorbate 2 Cl–F bonds opened. Within the slab 2 O–H bonds opened.", "energy_from_the_same_zero_eV": -5.38}], "structure": {"about": "In Å, from the slab's nearest atom, with z along the outward normal.", "cell_ang": [[10.347, 0.0, 0.0], [-5.174, 8.961, 0.0], [0.0, 0.0, 31.0]], "adsorbate": ["Cl 1.15 -3.18 0.91", "F 1.04 -6.10 0.46", "F 0.35 0.45 0.74", "F -1.42 -4.83 0.45"], "nearest_atoms_of_the_slab": ["H 0.00 0.00 0.00", "Ti 0.18 -4.77 -0.35", "H -2.84 -4.79 -0.66", "H 2.76 -4.76 -0.68", "O -0.42 -6.21 -1.70", "O -3.00 -4.76 -1.62", "O 2.26 -4.75 -1.52", "O -0.39 -0.28 -1.74", "O -0.40 -3.32 -1.68", "O 2.19 -7.75 -1.74", "O 2.19 -1.76 -1.75", "O 2.18 1.23 -1.76", "Ti 0.47 1.23 -2.59", "O -0.41 2.70 -1.75", "Ti 0.49 -7.56 -2.70", "Ti -2.05 -6.24 -2.77", "Ti -2.04 -3.27 -2.75", "H -0.39 -9.22 -0.65", "Ti 3.02 -6.27 -2.77", "Ti 0.45 -1.92 -2.67", "N -1.34 -4.75 -3.98", "N 1.36 -6.28 -3.95", "N 1.35 -3.21 -3.95"]}}, "as_the_other_functionals_relaxed_it": {"rev-vdW-DF2": {"lattice_longer_by_percent": 0.1, "bond_from_its_F_to_Ti_ang": 1.78}, "vdW-DF2": {"lattice_longer_by_percent": 2.5, "bond_from_its_F_to_Ti_ang": 1.81}}, "orbital_levels_from_the_vacuum_eV": {"about": "An empty level within 1.2 eV of the vacuum is left out.", "r²SCAN+rVV10": {"free_adsorbate": {"highest_filled": -8.42, "lowest_empty": -4.98}}}, "runs_below": "They are those on the slab with its adsorbate, and any that ran out of memory. The references' had like inputs, and are left out with their warnings. The first steps were stopped after six on purpose, which the DFT code can call a failure.", "run_times": ["relaxations with a learned potential, and not DFT (116 atoms): 40 s on one shared H100.", "search for poses with the learned potential PET-MAD-S 1.6.0 and D3 (116 atoms): 887 s on 16 vCPUs (Intel Xeon).", "r²SCAN+rVV10 first steps from several poses in the DFT code, 2 runs (116 atoms): 572 to 766 s each on 8 vCPUs (AMD EPYC, Intel Xeon).", "r²SCAN+rVV10 relaxation, 5 runs (116 atoms): 825 to 2,064 s each on 8 vCPUs (AMD EPYC, Intel Xeon).", "run in the DFT code that needed more memory, 2 runs: 444 to 559 s each on 8 vCPUs (AMD EPYC).", "r²SCAN+rVV10 single point (116 atoms): 374 s on 16 vCPUs (AMD EPYC).", "r²SCAN+rVV10 single point (116 atoms): 905 s on 8 vCPUs (Intel Xeon).", "rev-vdW-DF2 relaxation (116 atoms): 329 s on 8 vCPUs (AMD EPYC).", "rev-vdW-DF2 single point (116 atoms): 380 s on 8 vCPUs (Intel Xeon).", "vdW-DF2 relaxation (116 atoms): 758 s on 8 vCPUs (Intel Xeon).", "vdW-DF2 single point (116 atoms): 174 s on 16 vCPUs (Intel Xeon)."]}